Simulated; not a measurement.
{"formula": "Fr2NaCrCl6", "space_group": "Fm-3m", "property": "band gap", "method": {"name": "HSE06, without phonons or spin–orbit coupling, but for the values that name the coupling", "program": "dft", "known_error": "In our tests on 44 magnetic insulators of 3d metals, HSE06 missed the measured gap, mostly an edge of absorption, by 0.7 eV on average, and was usually too wide."}, "notes": ["Whether the gap is direct is judged in the zone of the magnetic cell, which is twice as large as the crystal's primitive cell and folds its bands.", "Excitations within a partly filled d shell can absorb light far below this gap.", "That is with the moments along c, and is only an estimate, since a magnet's band edges may be other states in the two methods.", "The remaining notes are on the crystal's structure and ground state.", "Nearly all the compounds of Fr from which the hull is built are copies of like elements' compounds, so a missing competing phase is likelier than usual.", "r²SCAN+U+rVV10 can choose the wrong magnetic order, or give one to a crystal that really has none."], "structure": {"cell": {"a": 10.304}, "sites": [["Fr", "8c", 0.25, 0.25, 0.25], ["Na", "4a", 0, 0, 0], ["Cr", "4b", 0.5, 0.5, 0.5], ["Cl", "24e", 0.2697, 0, 0]], "relaxed_in": "r²SCAN+U+rVV10 (U = 1 eV on Cr)", "starting_structure": "a guess, made by putting other elements into another crystal's structure, with its cell estimated from like compounds, by learned potentials and a fit to DFT's volumes"}, "values": {"band_gap_eV": 3.82, "gap_type": "indirect", "least_direct_gap_eV": 3.85, "band_gap_with_spin_orbit_eV": 3.79, "sizes_of_the_largest_moments_within_atomic_spheres_μB": {"Cr": 2.78}}, "ground_state": {"method": "r²SCAN+U+rVV10", "program": "dft", "energy_above_hull_meV_per_atom": 0, "band_gap_eV": 2.77, "band_gap_with_spin_orbit_eV": 2.73, "magnetic_order": "antiferromagnetic"}, "notes_on_the_results": {"notes": ["The gap with spin–orbit coupling is HSE06's, less the 0.03 eV that the coupling takes from the gap in r²SCAN+U+rVV10 on this structure.", "The remaining notes are on the crystal's structure and ground state.", "The spins lie 7.3 Å or more apart and hardly couple, so they would be paramagnetic at all but the lowest temperatures."]}, "run_times": {"this_property": ["HSE06 single point with band energies (20 atoms, 8 k-points, bands at 1 k-point, spin-polarised): 21 s on 32 vCPUs (Intel Xeon)."]}}